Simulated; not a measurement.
{"material": "Pm-3m Sc₃InN(110) on P6/mmm YCu₅(0001)", "family": "joints between two conductors", "design": {"substrate": "YCu5", "film": "Sc3InN", "fit": 1}, "method": "One abrupt interface between two stoichiometric slabs in vacuum, at 0 K, with the film strained to the substrate. Indices are on the axes of each space group's standard setting. Each crystal was relaxed beforehand in r²SCAN+rVV10 in VASP. The learned potential PET-MAD ranked its faces and endings, and with D3 chose the arrangement, and but for magnetic metals and some other magnets set the film's thinning and inner displacements and each slab's far face, which DFT holds as they are. r²SCAN+rVV10 in our DFT code (PAW, 480 eV, dipole correction) relaxed up to 6 Å on each side of the interface, and the same atoms of each slab alone, for up to three pairs of endings. The values are those of the pair with the highest work of separation less the cost of its two cuts, which is the potential's less what the bare slabs gain in DFT.", "check_against_measurements": {"summary": "The works were compared with published values for 30 pairs. The 6 pairs of solid elements, whose values rest on estimated surface energies, were 0.27 J/m² off (root mean square), but the 24 of a metal on a carbide, nitride or boride, mostly measured as liquid drops and then raised by 28% (the median by which the solid metals' calculated surface energies exceed their liquids' measured surface tensions), were 1.3 J/m² too high on average, and their differences hardly beat predicting none (1.15 against 1.26 J/m²). The work functions of 41 faces, nearly all of elements, were 0.31 eV off, and 0.11 eV too low on average. Works between other compounds, and the distance, are unchecked. About a fifth of the library was added after this comparison: most of its magnets, ordered alloys and semimetals, every crystal of over 24 atoms, and those with Pr, Nd or a noble gas.", "properties": {"work of separation": {"bar": "missed, with an error in a change of 1.18 J/m², against a bar of 0.45 and 1.44 for predicting no change", "least_change_taken_as_resolved": "1.45 J/m²"}, "contact potential": {"bar": "missed, with an error in a change of 0.41 eV, against a bar of 0.30 and 0.82 for predicting no change", "least_change_taken_as_resolved": "0.45 eV"}}}, "warnings": ["Nothing tests whether the two crystals would react, or whether this interface could be grown. Other faces, endings or oxygen contents can give very different values."], "caution": "Some of these results are doubtful; see the notes after them.", "substrate": {"formula": "YCu5", "space_group": "P6/mmm", "lattice_lengths_A": [4.995, 4.995, 4.01], "face": "(0001)", "cells_in_the_ending": 1, "outer_planes_before_relaxing": "Cu₃, YCu₂ at 2.0 Å", "bare_work_function_eV": 4.63}, "film": {"formula": "Sc3InN", "space_group": "Pm-3m", "lattice_lengths_A": [4.453, 4.453, 4.453], "face": "(110)", "cells_in_the_ending": 1, "outer_planes_before_relaxing": "Sc, ScInN at 1.6 Å", "note": "The lattice lengths are the unstrained crystal's, and the bare levels the strained film's.", "bare_work_function_eV": 2.95}, "fit": "4 cells of Sc₃InN(110) on 5 of YCu₅(0001), with [001] along [1-100], in 108.0 Å² and 170 atoms; the film is strained by −0.9% and −2.9% in the plane and +1.3% along its normal", "values": {"work_of_separation_J_per_m2": 2.75, "shortest_distance_across_A": 2.23, "contact_potential_eV": -1.68}, "standard_errors": {}, "definitions": {"work_of_separation_J_per_m2": "The energy to part the interface into two relaxed slabs, with the film still strained.", "shortest_distance_across_A": "The shortest distance between an atom of the substrate and one of the film.", "contact_potential_eV": "The film's work function less the substrate's, on the bare faces that join."}, "search": ["the learned potential PET-MAD, with D3's dispersion, relaxed 32 placings of 2 pairs of endings, and has a work of separation of 2.97 J/m² for this one", "YCu₅ ends, before relaxing and in one cell of its face, in Cu₃, YCu₂ at 2.0 Å", "Sc₃InN ends, before relaxing and in one cell of its face, in Sc, ScInN at 1.6 Å"], "other_endings": ["in the same DFT with YCu₅ ending in YCu₂, Cu₃ at 2.0 Å, which ranks 0.80 J/m² behind: contact potential −1.22 eV and work of separation 1.96 J/m² (its joined cell's furthest atom, of Y, moved 1.26 Å; less sure, for a rearranged joined cell and a slab that may have changed form)"], "bonding": "shortest distance across 2.23 Å (N–Cu, the film's atom first); contacts within 1.17 times their covalent radii and 0.7 Å of both atoms' shortest: N–Cu 0.9 per nm² at 2.23 Å, Sc–Cu 31.5 per nm² at 2.60–3.29 Å, In–Cu 5.6 per nm² at 2.70–3.16 Å, Sc–Y 1.9 per nm² at 3.30–3.31 Å", "structure": {"cell_A": [[0.0, 8.651, 0.0], [-12.487, -4.326, 0.0], [0.0, 0.0, 38.4]], "symbols": "Y Cu Cu Cu Cu Cu Y Cu Cu Cu Cu Cu Y Cu Cu Cu Cu Cu Y Cu Cu Cu Cu Cu Y Cu Cu Cu Cu Cu Y Cu Cu Cu Cu Cu Y Cu Cu Cu Cu Cu Y Cu Cu Cu Cu Cu Y Cu Cu Cu Cu Cu Y Cu Cu Cu Cu Cu Y Cu Cu Cu Cu Cu Y Cu Cu Cu Cu Cu Y Cu Cu Cu Cu Cu Y Cu Cu Cu Cu Cu Y Cu Cu Cu Cu Cu Sc Sc In N Sc Sc Sc In N Sc Sc Sc In N Sc Sc Sc In N Sc Sc Sc In N Sc Sc Sc In N Sc Sc Sc In N Sc Sc Sc In N Sc Sc Sc In N Sc Sc Sc In N Sc Sc Sc In N Sc Sc Sc In N Sc Sc Sc In N Sc Sc Sc In N Sc Sc Sc In N Sc Sc Sc In N Sc", "substrate_atoms": 90, "positions_from_the_learned_potential_A": [[-9.99, 0.0, 7.68], [-9.99, 2.89, 7.46], [-7.49, 1.44, 7.46], [-6.24, 2.16, 9.47], [-9.99, 4.33, 9.47], [-8.74, 2.16, 9.47], [-9.99, 0.0, 11.52], [-9.99, 2.88, 11.47], [-7.49, 1.44, 11.47], [-6.25, 2.18, 13.51], [-9.97, 4.32, 13.48], [-8.74, 2.18, 13.46], [-10.01, 0.0, 15.31], [-9.9, 2.97, 15.52], [-7.59, 1.44, 15.49], [-6.2, 2.13, 17.34], [-7.46, 4.32, 18.66], [-8.66, 2.21, 17.6], [-5.0, 0.0, 7.68], [-4.99, 2.89, 7.46], [-2.5, 1.44, 7.46], [-1.25, 2.16, 9.47], [-5.0, 4.33, 9.47], [-3.74, 2.16, 9.47], [-5.0, 0.0, 11.52], [-4.99, 2.88, 11.47], [-2.5, 1.44, 11.47], [-1.25, 2.13, 13.47], [-5.0, 4.33, 13.48], [-3.74, 2.14, 13.46], [-5.08, 0.0, 15.3], [-4.88, 2.9, 15.49], [-2.54, 1.39, 15.54], [-1.17, 2.15, 17.48], [-5.07, 4.32, 17.55], [-3.7, 2.23, 17.55], [-7.5, 4.33, 7.68], [-7.49, -1.44, 7.46], [-5.0, 5.77, 7.46], [-3.75, 6.49, 9.47], [-7.49, 0.0, 9.47], [-6.24, -2.16, 9.47], [-7.49, 4.33, 11.52], [-7.49, -1.44, 11.47], [-4.99, 5.77, 11.47], [-3.74, 6.51, 13.46], [-7.51, -0.0, 13.46], [-6.25, 6.47, 13.51], [-7.43, 4.33, 15.57], [-7.59, -1.44, 15.48], [-4.88, 5.76, 15.49], [-3.7, 6.42, 17.55], [-7.42, -0.0, 17.51], [-6.2, -2.13, 17.34], [-0.0, 0.0, 7.68], [-12.49, -1.44, 7.46], [-9.99, -2.88, 7.46], [-8.74, -2.16, 9.47], [-0.0, 4.33, 9.47], [-11.24, -2.16, 9.47], [-0.0, 0.0, 11.52], [-0.0, 2.88, 11.47], [-9.99, -2.88, 11.47], [-8.74, -2.18, 13.46], [-12.48, -0.0, 13.45], [-11.23, -2.19, 13.49], [-12.47, 4.32, 15.43], [-0.03, 2.86, 15.43], [-9.9, -2.96, 15.52], [-8.66, -2.21, 17.6], [-12.47, 0.0, 17.37], [-11.18, -2.08, 17.33], [-2.5, 4.33, 7.68], [-2.5, 7.21, 7.46], [-0.0, 5.77, 7.46], [-11.24, 2.16, 9.47], [-2.5, 0.0, 9.47], [-1.25, 6.49, 9.47], [-2.5, 4.33, 11.52], [-2.5, 7.21, 11.47], [-12.49, 1.44, 11.47], [-11.23, 2.19, 13.49], [-2.5, -0.0, 13.49], [-1.25, 6.52, 13.47], [-2.47, 4.33, 15.25], [-2.54, 7.26, 15.55], [-0.03, 5.79, 15.43], [-11.17, 2.08, 17.33], [-2.17, 0.0, 17.63], [-1.18, 6.5, 17.48], [-7.17, -0.01, 30.94], [-9.06, 2.16, 29.82], [-5.88, 2.16, 29.53], [-8.8, -0.01, 29.64], [-4.3, -0.0, 28.19], [-7.42, -0.0, 27.97], [-5.77, 2.16, 26.46], [-8.94, 2.16, 26.48], [-5.78, -0.01, 26.46], [-7.33, -0.0, 24.89], [-4.21, -0.0, 24.89], [-8.89, 2.15, 23.32], [-5.78, 2.16, 23.32], [-8.9, -0.01, 23.31], [-4.27, -0.0, 21.76], [-7.39, -0.01, 21.58], [-5.89, 2.28, 19.9], [-8.94, 2.22, 20.24], [-5.75, -0.01, 20.3], [-4.63, -0.01, 18.58], [-0.93, -0.01, 30.94], [-2.82, 2.16, 29.82], [-12.13, -2.17, 29.53], [-2.56, -0.01, 29.64], [-10.54, 4.32, 28.19], [-1.17, -0.0, 27.97], [-12.01, -2.17, 26.46], [-2.69, 2.16, 26.48], [-12.03, 4.32, 26.46], [-1.09, -0.0, 24.89], [-10.46, 4.32, 24.89], [-2.65, 2.15, 23.28], [-12.04, -2.17, 23.32], [-2.65, -0.01, 23.33], [-10.51, 4.32, 21.74], [-1.07, -0.0, 21.63], [-12.15, -2.18, 19.84], [-2.73, 2.0, 20.16], [-11.92, 4.32, 20.22], [-10.33, 4.32, 18.46], [-7.17, 4.32, 30.94], [-9.06, -2.17, 29.82], [-5.88, 6.48, 29.53], [-8.8, 4.32, 29.64], [-4.3, 4.32, 28.19], [-7.42, 4.32, 27.97], [-5.77, 6.48, 26.46], [-8.94, -2.17, 26.48], [-5.78, 4.32, 26.46], [-7.33, 4.32, 24.89], [-4.21, 4.32, 24.89], [-8.89, -2.16, 23.32], [-5.78, 6.48, 23.32], [-8.92, 4.32, 23.37], [-4.22, 4.32, 21.65], [-7.41, 4.32, 21.75], [-5.89, 6.36, 19.9], [-8.94, -2.23, 20.24], [-5.86, 4.32, 20.38], [-2.35, 4.32, 18.56], [-0.93, 4.32, 30.94], [-2.82, 6.48, 29.82], [-12.13, 2.16, 29.53], [-2.56, 4.32, 29.64], [-10.54, -0.0, 28.19], [-1.17, 4.32, 27.97], [-12.01, 2.16, 26.46], [-2.69, 6.48, 26.48], [-12.03, -0.01, 26.46], [-1.09, 4.32, 24.89], [-10.46, -0.0, 24.89], [-2.65, 6.49, 23.28], [-12.04, 2.16, 23.32], [-2.65, 4.32, 23.28], [-10.51, -0.0, 21.75], [-1.09, 4.32, 21.63], [-12.15, 2.17, 19.84], [-2.73, 6.64, 20.16], [-11.96, -0.01, 20.22], [-10.13, -0.0, 18.73]], "relaxed_positions_A": [[-9.99, 0.0, 7.68], [-9.99, 2.89, 7.46], [-7.49, 1.44, 7.46], [-6.24, 2.16, 9.47], [-9.99, 4.33, 9.47], [-8.74, 2.16, 9.47], [-9.99, 0.0, 11.52], [-9.99, 2.88, 11.47], [-7.49, 1.44, 11.47], [-6.24, 2.18, 13.51], [-9.96, 4.33, 13.5], [-8.73, 2.18, 13.48], [-9.97, -0.0, 15.38], [-9.9, 2.95, 15.55], [-7.55, 1.46, 15.5], [-6.17, 2.13, 17.38], [-7.37, 4.32, 18.71], [-8.64, 2.19, 17.63], [-5.0, 0.0, 7.68], [-4.99, 2.89, 7.46], [-2.5, 1.44, 7.46], [-1.25, 2.16, 9.47], [-5.0, 4.33, 9.47], [-3.74, 2.16, 9.47], [-5.0, 0.0, 11.52], [-4.99, 2.88, 11.47], [-2.5, 1.44, 11.47], [-1.25, 2.15, 13.47], [-4.98, 4.33, 13.47], [-3.74, 2.15, 13.47], [-5.04, 0.0, 15.4], [-4.91, 2.9, 15.48], [-2.5, 1.44, 15.52], [-1.19, 2.16, 17.49], [-5.0, 4.33, 17.54], [-3.69, 2.22, 17.57], [-7.5, 4.33, 7.68], [-7.49, -1.44, 7.46], [-5.0, 5.77, 7.46], [-3.75, 6.49, 9.47], [-7.49, 0.0, 9.47], [-6.24, -2.16, 9.47], [-7.49, 4.33, 11.52], [-7.49, -1.44, 11.47], [-4.99, 5.77, 11.47], [-3.74, 6.5, 13.47], [-7.49, 0.0, 13.48], [-6.24, 6.48, 13.51], [-7.44, 4.32, 15.62], [-7.55, -1.46, 15.5], [-4.91, 5.76, 15.48], [-3.68, 6.42, 17.56], [-7.38, -0.0, 17.51], [-6.17, -2.14, 17.38], [-0.0, 0.0, 7.68], [-12.49, -1.44, 7.46], [-9.99, -2.88, 7.46], [-8.74, -2.16, 9.47], [-0.0, 4.33, 9.47], [-11.24, -2.16, 9.47], [-0.0, 0.0, 11.52], [0.0, 2.88, 11.47], [-9.99, -2.88, 11.47], [-8.73, -2.17, 13.48], [-12.47, 0.0, 13.46], [-11.22, -2.18, 13.49], [-12.44, 4.33, 15.46], [-0.01, 2.87, 15.43], [-9.9, -2.95, 15.55], [-8.65, -2.19, 17.63], [-12.46, 0.0, 17.36], [-11.19, -2.08, 17.35], [-2.5, 4.33, 7.68], [-2.5, 7.21, 7.46], [-0.0, 5.77, 7.46], [-11.24, 2.16, 9.47], [-2.5, 0.0, 9.47], [-1.25, 6.49, 9.47], [-2.5, 4.33, 11.52], [-2.5, 7.21, 11.47], [-12.49, 1.44, 11.47], [-11.22, 2.18, 13.49], [-2.5, 0.0, 13.49], [-1.24, 6.51, 13.47], [-2.48, 4.33, 15.34], [-2.5, 7.22, 15.52], [-0.02, 5.79, 15.43], [-11.18, 2.07, 17.36], [-2.21, -0.0, 17.54], [-1.18, 6.49, 17.49], [-7.21, -0.01, 31.01], [-9.1, 2.16, 29.89], [-5.92, 2.16, 29.59], [-8.84, -0.01, 29.71], [-4.34, -0.0, 28.25], [-7.45, -0.0, 28.03], [-5.81, 2.16, 26.52], [-8.97, 2.16, 26.54], [-5.82, -0.01, 26.53], [-7.37, -0.0, 24.95], [-4.25, -0.0, 24.95], [-8.93, 2.16, 23.37], [-5.82, 2.16, 23.38], [-8.94, -0.0, 23.37], [-4.3, -0.0, 21.82], [-7.42, -0.0, 21.67], [-5.91, 2.26, 19.97], [-8.96, 2.22, 20.31], [-5.79, -0.01, 20.35], [-4.59, -0.0, 18.67], [-0.97, -0.01, 31.01], [-2.85, 2.16, 29.89], [-12.16, -2.17, 29.59], [-2.59, -0.01, 29.71], [-10.58, 4.32, 28.25], [-1.21, -0.0, 28.03], [-12.05, -2.17, 26.52], [-2.73, 2.16, 26.54], [-12.07, 4.32, 26.53], [-1.13, -0.0, 24.95], [-10.49, 4.32, 24.95], [-2.69, 2.16, 23.33], [-12.07, -2.17, 23.37], [-2.68, -0.0, 23.38], [-10.53, 4.32, 21.79], [-1.1, -0.0, 21.71], [-12.16, -2.19, 19.91], [-2.75, 2.0, 20.22], [-11.95, 4.32, 20.27], [-10.3, 4.32, 18.48], [-7.21, 4.32, 31.01], [-9.1, -2.17, 29.89], [-5.92, 6.48, 29.59], [-8.84, 4.32, 29.71], [-4.34, 4.32, 28.25], [-7.45, 4.32, 28.03], [-5.81, 6.48, 26.52], [-8.97, -2.17, 26.54], [-5.82, 4.32, 26.53], [-7.37, 4.32, 24.95], [-4.25, 4.32, 24.95], [-8.93, -2.16, 23.37], [-5.82, 6.48, 23.38], [-8.95, 4.32, 23.42], [-4.27, 4.32, 21.71], [-7.43, 4.32, 21.79], [-5.91, 6.38, 19.97], [-8.96, -2.23, 20.31], [-5.9, 4.32, 20.39], [-2.29, 4.32, 18.64], [-0.97, 4.32, 31.01], [-2.85, 6.48, 29.89], [-12.16, 2.16, 29.59], [-2.59, 4.32, 29.71], [-10.58, -0.0, 28.25], [-1.21, 4.32, 28.03], [-12.05, 2.16, 26.52], [-2.73, 6.48, 26.54], [-12.07, -0.01, 26.53], [-1.13, 4.32, 24.95], [-10.49, -0.0, 24.95], [-2.69, 6.49, 23.34], [-12.07, 2.16, 23.37], [-2.69, 4.32, 23.34], [-10.55, -0.0, 21.81], [-1.14, 4.32, 21.69], [-12.16, 2.18, 19.91], [-2.75, 6.65, 20.22], [-11.99, -0.0, 20.26], [-10.17, -0.0, 18.78]], "largest_force_eV_per_A": 0.017}, "notes_on_the_results": {"known_limit": "The crystals have begun to react or mix, which the values include, where atoms have lost at least half of their shortest bonds to their own crystal and are bonded to the other: 1 Sc of Sc₃InN (from N to Cu).", "warnings": ["The joined cell has rearranged, moving an atom of Cu in YCu₅ by 2.9 Å and an atom of Sc in Sc₃InN by 2.0 Å, and another search could end elsewhere."]}, "run_times": ["structure search with the learned potential PET-MAD and D3 (170 atoms): 344 s on 16 vCPUs (AMD EPYC).", "r²SCAN+rVV10 relaxation of a slab in our DFT code, 5 runs (80 to 170 atoms): 53 to 1,258 s each on 16 vCPUs (AMD EPYC, Intel Xeon).", "r²SCAN+rVV10 single point of a slab in our DFT code, 2 runs (170 atoms): 352 to 459 s each on 60 vCPUs (AMD EPYC, Intel Xeon).", "r²SCAN+rVV10 single point of a slab in our DFT code, 3 runs (80 to 90 atoms): 76 to 284 s each on 16 vCPUs (Intel Xeon)."]}